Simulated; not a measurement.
{"property": "how strain changes a hop's barrier", "host": "fcc Cu", "formula": "Cu", "defect": "Nb on a site of Cu paired with a vacancy of Cu", "symbol": "Nb_Cu–v_Cu", "method": "Plane-wave PAW DFT, in a supercell of 108 sites with 4×4×4 k-points, Methfessel–Paxton smearing of 0.2 eV and the defect's own symmetry, at 0 K and without vibrations, dispersion or spin–orbit coupling. The starts are the lowest form and the highest saddle of the lowest path for long-range travel that a search with elastic bands had found in r²SCAN, without strain and with an older build. That path keeps the vacancy within 3.6 Å of the guest. PBEsol relaxed the atoms to 0.005 eV/Å without strain, and to 0.01 at each strain of the series. The saddle, to twice those forces, came from a minimum-mode search on 2×2×2 k-points that tested its curvature and order once but not its ends, and was mostly followed by relaxations across that mode and our own Newton steps along it. r²SCAN and RPBE each moved the atoms again, without strain. Each method has its own lattice and elastic constants, and its cutoff's middle is 390 eV in PBEsol, 450 eV in r²SCAN and 390 eV in RPBE. Each relaxed cell was searched for lower electronic states of that symmetry. A strained one starts from the unstrained structure and magnetic order, so another form may come lower under strain. Dipoles come from the stress less the perfect supercell's, averaged over the defect's own symmetry.", "known_error": "This kind missed its check against measurements. The main methods missed five measured migration volumes, all small and four of them in metals, by 93% of their mean size on average, and one in its sign. PBEsol came within 15% on average of ten activation volumes of diffusion in Cu, Ag, Au and Al, but those are mostly the vacancy's formation. Five interstitials' anisotropies at rest in bcc metals came within 4% on average, though four were measured only as one range. No compound or saddle's anisotropy was checked. The k-mesh suits the barrier and the migration volume, in which its error mostly cancels, but is coarse for each state's own relaxation volume and dipole. ", "definitions": "Strain and stress are positive in tension. The conventional cell's a lies along x and its b in the plane of x and y, and tensors are listed as xx, yy, zz, yz, xz and xy. The elastic dipole is minus the formation energy's slope in the strain, with the atoms' chemical potentials fixed. The relaxation volume is that energy's slope in the pressure, where 1 Å³ is 6.24 meV/GPa. It's the crystal's change of volume at a fixed number of sites. An atom's listed neighbours are only its nearest, and may leave out bonds that are over about a tenth longer. So these volumes and the series leave out the new site that a vacancy's atom may take elsewhere, which its formation volume and enthalpy would include. The barrier is the saddle's energy over the lowest form's, which needn't lie beside it, and leaves out the defect's formation. The migration dipole is the saddle's less the mean over the lowest form's orientations, and a positive migration volume means that pressure raises the barrier. Under biaxial strain the crystal is a film on the named plane with a free face, and under uniaxial stress a bar along the named direction with free sides, both by linear elasticity. Slopes are for the printed orientation under each equivalent plane or direction. The series takes at each sign the one that lowers the energy most, as if the defect could turn, and does so for the form and the saddle separately, so it gives the easiest copy of this hop, which needn't be enough for long-range travel. The barrier's slopes hold only while a strain splits the lowest form's orientations by less than kT.", "notes": ["Another form lay within 0.15 eV of the lowest, and could fall below it under strain."], "host_crystal": {"space_group": "Fm-3m", "a_b_c_Å": {"PBEsol": [3.563, 3.563, 3.563], "r²SCAN": [3.576, 3.576, 3.576], "RPBE": [3.673, 3.673, 3.673]}, "volume_per_atom_Å3": {"PBEsol": 11.31, "r²SCAN": 11.43, "RPBE": 12.39}, "bulk_modulus_GPa": {"PBEsol": 168, "r²SCAN": 163, "RPBE": 124}, "elastic_constants_in_PBEsol_GPa": {"C11": 210, "C12": 148, "C44": 93}}, "lowest_form": {"structure_in_PBEsol": {"point_group_within_0.04_Å": "mm2", "in_words": "One Nb has 11 Cu at 2.54 to 2.68 Å, and lies 0.19 Å from a site of Cu, which in the perfect crystal has 12 neighbours at a mean 2.52 Å. A site of Cu, which in the perfect crystal has 12 neighbours at a mean 2.52 Å, is empty, with 1 Nb at 2.33 Å and 11 Cu at 2.45 to 2.58 Å from its middle.", "nearest_atoms_Å": ["Nb -0.82 -0.82 0.00", "Cu -0.92 2.54 0.00", "Cu 2.54 -0.92 0.00", "Cu 2.57 2.57 0.00", "Cu 0.83 2.59 1.78", "Cu 2.59 0.83 1.78", "Cu 0.83 2.59 -1.78", "Cu 2.59 0.83 -1.78", "Cu 0.88 -0.95 1.88", "Cu -0.95 0.88 1.88", "Cu 0.88 -0.95 -1.88", "Cu -0.95 0.88 -1.88", "Cu -2.76 0.88 0.00", "Cu 0.88 -2.76 0.00", "Cu -2.75 -0.94 1.80", "Cu -0.94 -2.75 1.80", "Cu -2.75 -0.94 -1.80", "Cu -0.94 -2.75 -1.80", "Cu -2.72 -2.72 0.00"]}, "Bader_charges_and_volumes_in_PBEsol": "Nb +1.04 e and 14.2 Å³", "elastic_dipole_eV": {"PBEsol": [1.6, 1.6, 4.7, 0.0, 0.0, -1.8], "r²SCAN": [1.9, 1.9, 4.9, 0.0, 0.0, -1.9], "RPBE": [1.0, 1.0, 3.5, 0.0, 0.0, -1.4]}, "relaxation_volume_Å3": {"PBEsol": 2.5, "r²SCAN": 2.9, "RPBE": 2.4}}, "saddle": {"structure_in_PBEsol": {"point_group_within_0.04_Å": "m", "in_words": "One Nb has 12 Cu at 2.54 to 2.69 Å, and lies 0.15 Å from a site of Cu, which in the perfect crystal has 12 neighbours at a mean 2.52 Å. One Cu lies between the sites, with 4 Cu at 2.32 to 2.36 Å. A site of Cu, which in the perfect crystal has 12 neighbours at a mean 2.52 Å, is empty, with 1 Nb at 2.37 Å and 10 Cu at 2.42 to 2.67 Å from its middle. A site of Cu, which in the perfect crystal has 12 neighbours at a mean 2.52 Å, is empty, with 11 Cu at 2.39 to 2.65 Å from its middle.", "nearest_atoms_Å": ["Nb -1.92 -0.61 0.00", "Cu 0.62 0.26 0.00", "Cu 1.58 1.09 1.94", "Cu 1.58 1.09 -1.94", "Cu -0.22 -0.74 1.96", "Cu -0.22 -0.74 -1.96", "Cu -0.12 -2.43 0.00", "Cu 1.49 2.75 0.00", "Cu -1.97 2.77 0.00", "Cu 3.24 1.02 0.00", "Cu 3.29 -2.46 0.00", "Cu -0.23 2.80 1.78", "Cu -0.23 2.80 -1.78", "Cu 3.29 -0.71 1.78", "Cu 3.29 -0.71 -1.78", "Cu 1.55 -2.48 1.79", "Cu 1.55 -2.48 -1.79", "Cu -2.02 1.11 1.87", "Cu -2.02 1.11 -1.87", "Cu -3.84 1.11 0.00"]}, "Bader_charges_and_volumes_in_PBEsol": "Nb +1.03 e and 13.6 Å³; Cu -0.01 e and 13.4 Å³", "elastic_dipole_eV": {"PBEsol": [3.6, 1.5, 9.4, 0.0, 0.0, -1.0], "r²SCAN": [4.1, 2.0, 9.6, 0.0, 0.0, -1.2], "RPBE": [2.5, 1.0, 7.7, 0.0, 0.0, -0.9]}, "relaxation_volume_Å3": {"PBEsol": 4.6, "r²SCAN": 5.2, "RPBE": 4.8}}, "hop": {"largest_moves_between_its_ends": "Cu by (-1.7, 1.8, 0.0) Å", "barrier_eV": {"PBEsol": 0.72, "r²SCAN": 0.73, "RPBE": 0.57}, "migration_dipole_eV": {"PBEsol": [1.0, -1.2, 6.8, 0.0, 0.0, -1.0], "r²SCAN": [1.2, -0.9, 6.7, 0.0, 0.0, -1.2], "RPBE": [0.7, -0.9, 5.8, 0.0, 0.0, -0.9]}, "migration_volume_Å3": {"PBEsol": 2.1, "r²SCAN": 2.3, "RPBE": 2.4}, "slopes_of_the_barrier": {"meV_per_%_of_biaxial_strain": {"(1 1 1), (1 1 -1)": {"PBEsol": -39, "r²SCAN": -43, "RPBE": -35}, "(1 -1 -1), (1 -1 1)": {"PBEsol": -17, "r²SCAN": -17, "RPBE": -14}}, "meV_per_%_of_strain_under_uniaxial_stress": {"[1 0 0]": {"PBEsol": 14, "r²SCAN": 12, "RPBE": 13}, "[0 1 0]": {"PBEsol": 44, "r²SCAN": 42, "RPBE": 35}, "[0 0 1]": {"PBEsol": -69, "r²SCAN": -65, "RPBE": -59}}}, "classical_rates_with_an_assumed_prefactor_of_1e13_per_s": {"at_400_°C": {"log10_of_hops_per_s": {"PBEsol": 7.6, "r²SCAN": 7.6, "RPBE": 8.7}, "factor_at_1_GPa_of_pressure": {"PBEsol": 0.8, "r²SCAN": 0.78, "RPBE": 0.77}, "range_of_the_methods_in_decades": 1.1}}}, "agreement_of_the_methods": "Each of the defect's volumes and slopes has 3 methods. Of the 8 that aren't close to zero, they agree on every sign, and their range is a median 15% of the largest size.", "series_in_PBEsol": {"hydrostatic_pressure": {"volume_change_%": [-1.5, 0.0, 1.5], "pressure_GPa": [2.62, 0.0, -2.42], "lowest_form": {"mean_distance_from_Nb_to_its_11_nearest_Cu_Å": [2.582, 2.594, 2.606], "mean_distance_from_an_empty_site_of_Cu_to_its_neighbours_Å": [2.489, 2.503, 2.517]}, "saddle": {"mean_distance_from_Nb_to_its_12_nearest_Cu_Å": [2.593, 2.606, 2.618], "mean_distance_from_an_empty_site_of_Cu_to_its_neighbours_less_any_that_has_left_its_site_Å": [2.527, 2.542, 2.555]}, "barrier_eV": [0.757, 0.723, 0.691]}, "biaxial_strain_on_(1 1 1)_unless_another_is_named": {"strain_%": [-2.0, -1.0, 0.0, 1.0, 2.0], "stress_GPa": [-7.39, -3.45, 0.0, 3.0, 5.59], "volume_change_per_unit_strain": 1.28, "lowest_form": {"plane": ["(1 -1 -1)", "(1 -1 -1)", null, "(1 1 1)", "(1 1 1)"], "mean_distance_from_Nb_to_its_11_nearest_Cu_Å": [2.58, 2.587, 2.594, 2.607, 2.619], "mean_distance_from_an_empty_site_of_Cu_to_its_neighbours_Å": [2.479, 2.491, 2.503, 2.517, 2.53]}, "saddle": {"plane": ["(1 -1 -1)", "(1 -1 -1)", null, "(1 1 1)", "(1 1 1)"], "mean_distance_from_Nb_to_its_12_nearest_Cu_Å": [2.586, 2.596, 2.606, 2.617, 2.628], "mean_distance_from_an_empty_site_of_Cu_to_its_neighbours_less_any_that_has_left_its_site_Å": [2.516, 2.528, 2.542, 2.553, 2.564]}, "barrier_eV": [0.784, 0.758, 0.723, 0.705, 0.686]}, "uniaxial_stress_along_[1 0 0]_unless_another_is_named": {"strain_%": [-1.0, 0.0, 1.0], "stress_GPa": [-0.84, 0.0, 0.92], "volume_change_per_unit_strain": 0.17, "lowest_form": {"direction": ["[1 0 0]", null, "[0 0 1]"], "mean_distance_from_Nb_to_its_11_nearest_Cu_Å": [2.594, 2.594, 2.599], "mean_distance_from_an_empty_site_of_Cu_to_its_neighbours_Å": [2.5, 2.503, 2.503]}, "saddle": {"direction": ["[0 1 0]", null, "[0 0 1]"], "mean_distance_from_Nb_to_its_12_nearest_Cu_Å": [2.606, 2.606, 2.607], "mean_distance_from_an_empty_site_of_Cu_to_its_neighbours_less_any_that_has_left_its_site_Å": [2.539, 2.542, 2.542]}, "barrier_eV": [0.693, 0.723, 0.683]}}, "run_times": ["PBEsol relaxation and search for lower states of the perfect supercell, in the DFT code (108 atoms): 77 s on 16 vCPUs (AMD EPYC).", "PBEsol relaxation and search for lower states, in the DFT code (107 atoms): 600 s on 16 vCPUs (AMD EPYC).", "PBEsol relaxations and searches for lower states under strain of the perfect supercell, in the DFT code, 6 runs (108 atoms): 120 to 403 s each on 16 vCPUs (AMD EPYC).", "PBEsol relaxations and searches for lower states under strain, in the DFT code, 2 runs (107 atoms): 1,360 to 1,460 s each on 16 vCPUs (AMD EPYC).", "PBEsol relaxations and searches for lower states under strain, in the DFT code, in which at least one calculation stopped for want of memory (107 atoms): 1,878 s on 16 vCPUs (Intel Xeon).", "PBEsol relaxations and searches for lower states under strain, in the DFT code (107 atoms): 1,387 s on 32 vCPUs (AMD EPYC).", "PBEsol saddle search, in the DFT code (107 atoms): 456 s on 16 vCPUs (AMD EPYC).", "PBEsol saddle search and search for lower states, in the DFT code (107 atoms): 2,706 s on 16 vCPUs (Intel Xeon).", "PBEsol saddle searches and searches for lower states under strain, in the DFT code, 2 runs (107 atoms): 1,804 to 2,835 s each on 16 vCPUs (AMD EPYC).", "PBEsol saddle searches and searches for lower states under strain, in the DFT code, in which at least one calculation stopped for want of memory (107 atoms): 314 s on 16 vCPUs (AMD EPYC).", "PBEsol saddle searches and searches for lower states under strain, in the DFT code (107 atoms): 2,822 s on 32 vCPUs (Intel Xeon).", "r²SCAN relaxation and search for lower states of the perfect supercell, in the DFT code (108 atoms): 148 s on 16 vCPUs (AMD EPYC).", "r²SCAN relaxation and search for lower states, in the DFT code (107 atoms): 1,314 s on 16 vCPUs (Intel Xeon).", "r²SCAN saddle search and search for lower states, in the DFT code (107 atoms): 1,472 s on 16 vCPUs (AMD EPYC).", "RPBE relaxation and search for lower states of the perfect supercell, in the DFT code (108 atoms): 75 s on 16 vCPUs (AMD EPYC).", "RPBE relaxation and search for lower states, in the DFT code (107 atoms): 696 s on 16 vCPUs (AMD EPYC).", "RPBE saddle search and search for lower states, in the DFT code (107 atoms): 975 s on 16 vCPUs (AMD EPYC)."]}